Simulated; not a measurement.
{"title": "Selective deposition: binding and first reactions of Mo(CO)₆ [hexacarbonylmolybdenum] on TiN(111), with a full layer of O in the places of the next N, and H on one O in three", "notation": "A star marks what is bound to the surface. CO is carbonyl.", "series": [{"series": "Selective deposition: Mo(CO)₆ [hexacarbonylmolybdenum] on each surface", "what_changes": "the surface"}, {"series": "Selective deposition: each precursor on TiN(111), with a full layer of O in the places of the next N, and H on one O in three", "what_changes": "the precursor"}], "method": {"slab": "The slab was cut from the bulk crystal, with 7 atomic layers, of which 4 are Ti. The lowest 3 are held at the bulk's places. A held layer of O covers its back. For this record DFT relaxed all but the 48 held atoms of the slab's 112 (Ti₄₈N₃₆H₄O₂₄), in a periodic cell of 10.35 by 10.35 Å at 120° (0.93 nm²) that is 32.5 Å high.", "dft": "Plane-wave PAW DFT, with a cutoff of 540 eV (around which the plane waves fade out), a 3×3 mesh of k-points shifted from Γ by 0.5 and 0.5 of a step, Gaussian smearing of 0.2 eV and a dipole correction. Each gas is one molecule in a box, at the same cutoff. Structures were converged on r²SCAN+rVV10's own forces, to 0.03 eV/Å unless a doubt says otherwise, by our optimiser, in which a learned potential only chooses the next point. Each energy is then a single point with a search for lower electronic states, magnetic ones included. The values in optB88-vdW, rev-vdW-DF2 and RPBE are such single points on r²SCAN+rVV10's structures, and not those methods' own minima or saddles. RPBE has no dispersion term, so can put a state that dispersion binds, as it does a large adsorbed molecule, far too high.", "search_for_poses": "Poses of the whole molecule were proposed by the learned potential PET-MAD-S 1.6.0 and another learned potential, from 240 starts and by brief heating. DFT relaxed 6 of the lowest. The bound state is the lowest that stayed whole, of those and of the reactions' own starts, and a lower one may exist.", "search_for_reactions": "The sorts of reaction were chosen by rule, from the molecule's groups and the face's sites. Each was searched with the potential PET-MAD (PET-MAD-S 1.6, learned from r²SCAN without spin), with D3(BJ) added, from many docked starts at a few sites of each kind and from the lowest poses, by climbing from half-made bonds and by driving them. DFT followed the likeliest paths of the likeliest sorts, going by their tops and by how firmly their products are held. A product is its own path's, and a lower one may lie at another site. A saddle has a negative curvature in DFT, and was followed down on both sides. No barrier was searched for between the gas, the bound state and a path's own start. A lower path, or another reaction altogether, may exist.", "warnings": "The optimiser's points go through the program's interface for dynamics, which can warn of a trajectory's energy whenever the search jumps to an unrelated structure. A real change of electronic state at a given structure shows against its single point, and is then listed as a doubt.", "states": "All of these are r²SCAN+rVV10's, unless a key names another method. An atom's number is its place in the cell, and a bonded neighbour is any atom within about 1.3 times the sum of the covalent radii, which at a saddle can be a mere contact. Energies count from the surface before the step, with any arriving gas far away. An imaginary wavenumber is from DFT's curvature along a direction that the optimiser's model gave, so its size is a lower limit. Where a molecule has no bound empty level, its LUMO is a state of its box. The dipole is the whole cell's, and is positive where its positive end is on top. Lists of vibrations hold the other atoms still, and so can give a smaller imaginary one. Positions are those of the molecule and the atoms that hold it, with the vacuum along +z."}, "known_errors": ["This method's transition states missed our check against measurements: r²SCAN+rVV10 put 18 of 19, mostly of small molecules on silicon and metals, lower against the gas than experiments do, and was off by 0.38 eV on average (76% of their mean size, or 3.7 decades in a rate at 250 °C), and rev-vdW-DF2 by 0.30 eV (59%). A second check judged r²SCAN+rVV10's mean errors by pass marks that we fixed beforehand. Its measurements are mostly of small molecules, and its desorptions mostly of weakly bound ones, near 200 K. The 55 free-energy barriers to desorption from metals were 22% off, mostly too high, which passes, but is no better than guessing one value for all (rev-vdW-DF2 was 30% off, mostly too low, and misses). Without Au and Ag r²SCAN+rVV10's error is 32%, which would miss. The 31 on bare oxides and graphite were 18% off, which passes (rev-vdW-DF2 was 29% off, and misses). The 20 prefactors of desorption were 1.5 decades off, mostly too high, which only just passes, but is no better than guessing one value for all. The 16 free-energy barriers to a first reaction on metals were 26% off, mostly too low, which misses (rev-vdW-DF2 was 26% off, mostly too low, and misses). The 14 free-energy barriers to a layer's decomposition on metals were 51% off, mostly too high, which misses, and is no better than guessing one value for all (rev-vdW-DF2 was 50% off, and misses). The worst was four times too high, in a perfect layer that left its fragments no free site, and 3 more layers gave no value. The 10 chances that a precursor reacts at a collision were 4.2 decades off, too high in 8, which misses, and is no better than guessing one value for all (rev-vdW-DF2 was 4.0 decades off, too high in 8, and misses). About half of those references are our estimates from the dose that saturates a face, whereas the calculation is for its best site. The 12 chances that H₂ or CH₄ reacts at a collision with a metal were 1.6 decades off, too high in 12, which passes (rev-vdW-DF2 was 1.0 decades off, too high in 10, and passes). The 43 full layers' densities were 27% off, which misses. On metals the outcome was right for 42 of 43 molecules that react on heating, and 18 of 27 that leave whole, which misses. Another 5 of its slowest cases hadn't ended. No rate was checked for a precursor of Mo, Ru or Hf, on a native oxide, or for any precursor on a layer.", "In r²SCAN+rVV10, 39 bound states moved by 0.02 eV on average (1% of the binding), and by 0.2 eV at most. The tops of 34 fastest reactions moved by 0.11 eV (11% of the barrier): four were lower by 0.1 to 0.5 eV, and three were higher, the worst by 0.8 and 1.2 eV. Once a slower reaction's top fell by 0.5 eV, which made it the fastest. Both searches share their potentials and their rules for sites, so they can miss the same path.", "Outside the rates, energies are electronic ones, extrapolated to no smearing, with no zero-point, thermal or entropy terms and no spin–orbit coupling. They hold for this slab and coverage, and the slab's size wasn't varied for this case.", "The face is one ideal slab, without steps, defects or impurities other than any that its description names, and it carries one such molecule in each cell.", "These are calculated steps on ideal slabs, and no forecast of whether or where a film grows, even where the methods agree. A rule that we built on such steps called 22 of 50 published cases of selective deposition rightly (44%), where always saying “no selectivity” gets 25.", "Our oxidised TiN ends in a closed, ordered layer, in which each O is bonded to three Ti, with no terminal OH or open Ti. In r²SCAN+rVV10 at 250 °C, eight inhibitors reacted 3 to 26 decades more slowly on it than on our amorphous TiO₂, so a real, disordered oxide on TiN may be far more reactive."], "doubts": ["The full, ordered layer is an idealised ending."], "binding": {"value": {"quantity": "adsorption energy, which is negative where it binds. With its sign turned it's the barrier to desorption, if none lies in the way of adsorption", "eV": {"r²SCAN+rVV10": -0.53, "optB88-vdW": -0.6, "rev-vdW-DF2": -0.45, "RPBE": 0.02}, "agreement": "The slab's 3 methods with dispersion agree on the sign, and span 0.15 eV, or 28% of r²SCAN+rVV10's value."}, "relaxed_poses_above_the_lowest_in_r²SCAN+rVV10_eV": "0.00, 0.00, 0.00, 0.00, 0.00, 0.01. These are the relaxations' own energies, before any search for a lower magnetic state.", "held_by": "3 hydrogen bonds between its O and the face's H", "shortest_distances_Å": {"its O to the face's H": 1.97}, "states": {"the surface alone": {"bonded_neighbours_Å": {"H89": "O88 0.96", "H97": "O96 0.96"}, "bader_charges_e": {"H89": 0.61, "H97": 0.61}, "work_function_eV": 3.53, "dipole_e_Å": 1.23}, "the free molecule": {"bonded_neighbours_Å": {"Mo113": "C122 2.05, C114 2.05, C120 2.05, C118 2.05, C116 2.05, C124 2.05", "O121": "C120 1.14", "O123": "C122 1.14"}, "bader_charges_e": {"Mo113": 1.45, "O121": -1.18, "O123": -1.18}, "homo_lumo_gap_eV": {"r²SCAN+rVV10": 3.91}}, "the bound molecule": {"bonded_neighbours_Å": {"H89": "O88 0.96", "H97": "O96 0.96", "Mo113": "C124 2.05, C122 2.05, C120 2.05, C118 2.06, C116 2.06, C114 2.06", "O121": "C120 1.14", "O123": "C122 1.14"}, "bader_charges_e": {"H89": 0.63, "H97": 0.63, "Mo113": 1.46, "O121": -1.19, "O123": -1.19, "sum over the atoms from the gas": 0.01}, "work_function_eV": 3.19, "dipole_e_Å": 1.4}}, "vibrations": {"method": "r²SCAN+rVV10, harmonic, with imaginary wavenumbers written as negative", "moving_atoms": "C6H3MoO6", "zero_point_energy_less_the_reactants_eV": 0.02, "wavenumbers_per_cm": [3658, 3652, 3651, 2149, 2062, 2062, 2046, 2021, 2020, 657, 646, 645, 638, 638, 636, 619, 617, 617, 527, 526, 526, 484, 484, 483, 427, 413, 413, 393, 389, 389, 341, 340, 339, 110, 105, 104, 77, 76, 76, 63, 62, 52, 35, 26, 25, 6, 5, 3]}, "positions_Å": "O88 5.18 11.95 15.36; H89 5.19 11.96 16.33; O96 -0.01 11.95 15.36; H97 -0.03 11.96 16.33; Mo113 2.54 10.45 20.06; C114 2.56 12.14 21.25; O115 2.57 13.08 21.90; C116 1.09 9.61 21.26; O117 0.29 9.14 21.92; C118 4.00 9.61 21.24; O119 4.81 9.14 21.90; C120 1.08 11.29 18.89; O121 0.25 11.76 18.27; C122 4.00 11.29 18.88; O123 4.82 11.76 18.25; C124 2.54 8.78 18.89; O125 2.54 7.82 18.26"}, "reactions": [{"sort": "loss of its CO to the gas", "equation": "Mo(CO)₆ → Mo(CO)₅* + CO", "reacting_bonds": {"where_the_path's_search_began": "at an O atom bonded to three Ti", "bonds_to_form": ["Mo113–O87"], "bonds_to_break": ["Mo113–C116"]}, "outcome": "One saddle was found on the path.", "doubts": ["Some of these results are doubtful; see the notes after them."], "values": [{"quantity": "barrier, from the bound molecule to the highest saddle", "eV": {"r²SCAN+rVV10": 1.33, "optB88-vdW": 1.26, "rev-vdW-DF2": 1.37, "RPBE": 1.72}, "agreement": "The slab's 3 methods with dispersion span 0.11 eV, or 8% of r²SCAN+rVV10's value."}, {"quantity": "energy of the highest saddle, from the reactants apart", "eV": {"r²SCAN+rVV10": 0.8, "optB88-vdW": 0.66, "rev-vdW-DF2": 0.92, "RPBE": 1.74}, "agreement": "The slab's 3 methods with dispersion agree on the sign, and span 0.26 eV, or 32% of r²SCAN+rVV10's value. RPBE, without dispersion, has the same sign as r²SCAN+rVV10."}, {"quantity": "reaction energy with all the products on the surface, from the reactants apart", "eV": {"r²SCAN+rVV10": -0.03, "optB88-vdW": -0.12, "rev-vdW-DF2": 0.19, "RPBE": 1.57}, "agreement": "The slab's 3 methods with dispersion disagree on the sign, and span 0.31 eV."}, {"quantity": "reaction energy with the by-product in the gas, from the reactants apart", "eV": {"r²SCAN+rVV10": 0.31, "optB88-vdW": 0.26, "rev-vdW-DF2": 0.49, "RPBE": 1.53}, "agreement": "The slab's 3 methods with dispersion agree on the sign, and span 0.23 eV, or 74% of r²SCAN+rVV10's value. RPBE, without dispersion, has the same sign as r²SCAN+rVV10."}, {"quantity": "desorption energy of the by-product, which includes the surface's relaxation afterwards, with no barrier searched for", "eV": {"r²SCAN+rVV10": 0.34, "optB88-vdW": 0.38, "rev-vdW-DF2": 0.3, "RPBE": -0.04}, "agreement": "The slab's 3 methods with dispersion agree on the sign, and span 0.08 eV, or 24% of r²SCAN+rVV10's value. RPBE, without dispersion, has the opposite sign to r²SCAN+rVV10."}], "states": [{"state": "the path's start", "is": "a minimum", "energy_eV": -0.52, "lengths_Å": {"Mo113–O87": 4.72, "Mo113–C116": 2.05}, "bonded_neighbours_Å": {"O87": "Ti77 1.97, Ti74 1.98, Ti81 1.98", "Mo113": "C114 2.04, C116 2.05, C120 2.05, C118 2.06, C122 2.06, C124 2.06", "C116": "O117 1.14, Mo113 2.05"}, "bader_charges_e": {"O87": -1.24, "Mo113": 1.46, "C116": 0.94, "sum over the atoms from the gas": 0.01}, "work_function_eV": 3.23, "dipole_e_Å": 1.38}, {"state": "the saddle", "is": "a saddle", "energy_eV": 0.8, "lengths_Å": {"Mo113–O87": 3.8, "Mo113–C116": 3.42}, "angles_deg": {"C116–Mo113–O87": 93}, "imaginary_wavenumber_per_cm": 38, "bonded_neighbours_Å": {"O87": "Ti77 1.97, Ti74 1.98, Ti81 1.98", "Mo113": "C122 1.93, C114 2.02, C120 2.03, C118 2.06, C124 2.06", "C116": "O117 1.13"}, "bader_charges_e": {"O87": -1.23, "Mo113": 1.38, "C116": 1.18}, "work_function_eV": 4.58, "dipole_e_Å": 0.69}, {"state": "the path's end", "is": "a minimum", "energy_eV": -0.03, "lengths_Å": {"Mo113–O87": 2.39, "Mo113–C116": 4.5}, "bonded_neighbours_Å": {"O87": "Ti77 2.02, Ti74 2.03, Ti81 2.03, Mo113 2.39", "Mo113": "C122 1.96, C120 2.02, C114 2.02, C124 2.07, C118 2.07, O87 2.39", "C116": "O117 1.12"}, "bader_charges_e": {"O87": -1.3, "Mo113": 1.47, "C116": 1.2}, "work_function_eV": 4.95, "dipole_e_Å": 0.5}, {"state": "the surface after the step", "is": "a minimum", "lengths_Å": {"Mo113–O87": 2.39}, "bonded_neighbours_Å": {"O87": "Ti77 2.02, Ti74 2.03, Ti81 2.04, Mo113 2.39", "Mo113": "C122 1.96, C114 2.02, C120 2.02, C124 2.07, C118 2.07, O87 2.39"}, "bader_charges_e": {"O87": -1.3, "Mo113": 1.47}, "work_function_eV": 5.0, "dipole_e_Å": 0.47}, {"state": "the leaving gas", "is": "a molecule of CO", "bonded_neighbours_Å": {"C116": "O117 1.13"}, "bader_charges_e": {"C116": 1.21}, "homo_lumo_gap_eV": {"r²SCAN+rVV10": 7.82}}], "vibrations_at_its_top": {"method": "r²SCAN+rVV10, harmonic, with imaginary wavenumbers written as negative", "moving_atoms": "C6H2MoO6", "zero_point_energy_less_the_reactants_eV": -0.02, "wavenumbers_per_cm": [3593, 3543, 2177, 2105, 2041, 2007, 1981, 1958, 724, 701, 690, 660, 638, 601, 600, 556, 551, 529, 498, 483, 432, 421, 388, 384, 367, 364, 343, 247, 161, 133, 128, 109, 86, 79, 77, 74, 64, 56, 51, 47, 26, 20, 16, 12, -45]}, "positions_Å": {"the saddle": "Ti74 0.90 1.43 14.25; Ti77 3.49 0.07 14.27; Ti81 3.37 2.99 14.25; O87 2.58 1.49 15.28; Mo113 2.10 0.12 18.78; C114 0.81 1.61 18.32; O115 0.11 2.50 18.13; C116 1.61 -3.07 17.64; O117 1.14 -3.94 18.17; C118 0.52 -0.96 19.56; O119 -0.36 -1.49 20.04; C120 3.62 1.32 18.16; O121 4.47 2.06 17.94; C122 2.33 0.90 20.53; O123 2.47 1.38 21.57; C124 3.49 -1.32 19.29; O125 4.28 -2.07 19.62", "the surface after the step": "Ti74 0.90 1.43 14.25; Ti77 3.48 0.06 14.24; Ti81 3.37 2.98 14.26; O87 2.59 1.47 15.38; Mo113 2.59 1.24 17.76; C114 1.22 2.69 18.04; O115 0.45 3.51 18.30; C118 1.08 -0.16 17.85; O119 0.24 -0.90 18.11; C120 3.98 2.68 18.05; O121 4.76 3.49 18.32; C122 2.59 1.06 19.70; O123 2.59 0.95 20.85; C124 4.11 -0.17 17.84; O125 4.95 -0.91 18.09"}, "notes_on_the_results": {"doubts": ["At the saddle none of the step's own bonds is clearly forming or breaking: each is either well beyond a bond's length or little changed by the unstable mode, in which C116 moves most. So it's either a very loose saddle or that of another motion on the way, such as a group's turning. Values that rest on it are this path's, and a better path may lie lower."]}}], "rates": {"about": "Rates are by transition-state theory, from each named method's energies on r²SCAN+rVV10's structures, with a value for each temperature. The spread is the range of the methods' logarithms. rev-vdW-DF2 and optB88-vdW are close kin, so their agreement shows little. Gases are ideal, with their translation, rigid rotation, symmetry number and spin. Calculated vibrations are r²SCAN+rVV10's harmonic ones, of the whole molecule and of the surface's light atoms that it engages. A small imaginary one counts as real, and any under 50 cm⁻¹ is raised to that. Every site is taken to cover 0.2 nm², to match the calculated one, to ignore its neighbours and to trap each molecule that strikes it while it's empty. Desorption follows from that by detailed balance. “At once” marks a constant over kT/h, about 10¹³ s⁻¹, where this theory fails and no spread is given. A reaction's rate is how fast an unreacted site is converted for good, if that were its only reaction. A product can fall back until its by-product leaves, or until a further step uses it up, which is assumed to take a second. Only the time that a site spends unreacted is counted, so a rate can exceed that step's. The rate includes the wait for a molecule, so it can't exceed the collisions, and methods that all reach that limit may still differ on the barrier. Tunnelling, other conformers and a weakly bound molecule's free gliding are left out, so the spread isn't the whole error. These are single steps on an ideal face, and not rates of growth.", "celsius": [150, 250, 350, 450], "gas_pressure_Pa": 10, "log10_collisions_with_a_site_per_second": [4.2, 4.2, 4.1, 4.1], "the_whole_molecule": {"vibrations": "calculated", "entropy_of_adsorption_J_per_mol_K_at_250_C_and_1_bar": -171, "desorption": {"log10_prefactor_per_second_at_250_C": 16.8, "arrhenius_activation_energy_eV_at_250_C": {"r²SCAN+rVV10": 0.41, "optB88-vdW": 0.49}, "log10_rate_constant_per_second": {"r²SCAN+rVV10": [11.9, 12.9, "at once", "at once"], "rev-vdW-DF2": [12.8, "at once", "at once", "at once"], "optB88-vdW": [11.0, 12.2, 12.9, "at once"], "spread": [1.8, null, null, null]}}, "log10_share_of_sites_taken_if_it_did_not_react": {"r²SCAN+rVV10": [-7.7, -8.7, -9.4, -9.8], "rev-vdW-DF2": [-8.6, -9.4, -10.0, -10.4], "optB88-vdW": [-6.8, -8.0, -8.8, -9.3], "spread": [1.8, 1.4, 1.2, 1.1]}}, "reactions": [{"equation": "Mo(CO)₆ → Mo(CO)₅* + CO", "vibrations": "calculated", "over_its_transition_state_from_the_bound_molecule": {"log10_prefactor_per_second_at_250_C": 13.2, "arrhenius_activation_energy_eV_at_250_C": {"r²SCAN+rVV10": 1.31, "rev-vdW-DF2": 1.35, "optB88-vdW": 1.24}, "log10_rate_constant_per_second": {"r²SCAN+rVV10": [-2.4, 0.6, 2.6, 4.1], "rev-vdW-DF2": [-2.9, 0.2, 2.3, 3.8], "optB88-vdW": [-1.6, 1.2, 3.2, 4.5], "spread": [1.3, 1.0, 0.9, 0.7]}}, "log10_reverse_rate_constant_per_second": {"r²SCAN+rVV10": [2.5, 4.4, 5.7, 6.6], "rev-vdW-DF2": [3.7, 5.3, 6.5, 7.3], "optB88-vdW": [3.1, 4.9, 6.1, 6.9], "spread": [1.2, 0.9, 0.8, 0.7]}, "desorption_of_its_by_product": {"log10_prefactor_per_second_at_250_C": 14.6, "arrhenius_activation_energy_eV_at_250_C": {"r²SCAN+rVV10": 0.24, "rev-vdW-DF2": 0.21, "optB88-vdW": 0.29}, "log10_rate_constant_per_second": {"r²SCAN+rVV10": [11.6, 12.2, 12.6, 12.8], "rev-vdW-DF2": [12.0, 12.5, 12.8, 13.0], "optB88-vdW": [11.1, 11.8, 12.2, 12.5], "spread": [0.9, 0.7, 0.6, 0.5]}}, "log10_chance_that_a_colliding_molecule_reacts_before_it_leaves": {"r²SCAN+rVV10": [-14.3, -12.3, -10.9, -9.8], "rev-vdW-DF2": [-15.7, -13.4, -11.8, -10.7], "optB88-vdW": [-12.6, -10.9, -9.7, -8.9], "spread": [3.1, 2.5, 2.1, 1.8]}, "log10_rate_per_site_per_second": {"r²SCAN+rVV10": [-10.1, -8.1, -6.8, -5.7], "rev-vdW-DF2": [-11.5, -9.3, -7.7, -6.6], "optB88-vdW": [-8.4, -6.8, -5.6, -4.8], "spread": [3.1, 2.5, 2.1, 1.8]}}]}, "run_times": ["placing of the adsorbate's starts, by geometry alone: 3 s on 4 vCPUs (AMD EPYC).", "relaxations with a learned potential, and not DFT, 2 runs (125 atoms): 4 to 62 s each on one shared H100.", "anneals by molecular dynamics, and relaxations with a learned potential, and not DFT, 2 runs (123 to 125 atoms): 46 to 88 s each on one shared H100.", "search for poses with the learned potential PET-MAD-S 1.6.0 and D3 (125 atoms): 1,233 s on 16 vCPUs (AMD EPYC).", "r²SCAN+rVV10 relaxation, with the learned potential PET-MAD choosing the steps, 11 runs (112 to 125 atoms): 139 to 644 s each on 16 vCPUs (AMD EPYC, Intel Xeon).", "r²SCAN+rVV10 single point, with a search for lower electronic states, 9 runs (112 to 125 atoms): 655 to 1,873 s each on 16 vCPUs (AMD EPYC, Intel Xeon).", "r²SCAN+rVV10 relaxation of a molecule in the DFT code, with the learned potential PET-MAD choosing the steps, 2 runs (2 to 13 atoms): 23 to 85 s each on 8 vCPUs (AMD EPYC).", "r²SCAN+rVV10 single point of a molecule in the DFT code, with a search for lower electronic states, 2 runs (2 to 13 atoms): 22 to 46 s each on 8 vCPUs (AMD EPYC).", "search for the step's paths with the learned potential PET-MAD and D3(BJ) (125 atoms): 5,064 s on 16 vCPUs (AMD EPYC).", "r²SCAN+rVV10 search for saddles and their ends in the DFT code, with the learned potential PET-MAD choosing the steps (125 atoms): 4,589 s on 16 vCPUs (Intel Xeon).", "rev-vdW-DF2 single point of a molecule in the DFT code, with a search for lower electronic states, 2 runs (2 to 13 atoms): 18 to 25 s each on 8 vCPUs (AMD EPYC).", "optB88-vdW single point of a molecule in the DFT code, with a search for lower electronic states, 2 runs (2 to 13 atoms): 17 to 25 s each on 8 vCPUs (AMD EPYC).", "RPBE single point of a molecule in the DFT code, with a search for lower electronic states, 2 runs (2 to 13 atoms): 10 to 19 s each on 8 vCPUs (AMD EPYC).", "rev-vdW-DF2 single point, with a search for lower electronic states, 2 runs (112 to 125 atoms): 385 to 489 s each on 16 vCPUs (AMD EPYC).", "optB88-vdW single point, with a search for lower electronic states, 2 runs (112 to 125 atoms): 299 to 568 s each on 16 vCPUs (AMD EPYC).", "RPBE single point, with a search for lower electronic states, 2 runs (112 to 125 atoms): 316 to 465 s each on 16 vCPUs (AMD EPYC).", "rev-vdW-DF2 single points on 4 structures in the DFT code, with a search for lower electronic states (125 atoms): 2,064 s on 16 vCPUs (AMD EPYC).", "optB88-vdW single points on 4 structures in the DFT code, with a search for lower electronic states (125 atoms): 2,088 s on 16 vCPUs (AMD EPYC).", "RPBE single points on 4 structures in the DFT code, with a search for lower electronic states (125 atoms): 2,067 s on 16 vCPUs (AMD EPYC).", "r²SCAN+rVV10 force constants by finite differences in the DFT code, 10 runs (112 to 125 atoms): 798 to 5,846 s each on 16 vCPUs (AMD EPYC).", "r²SCAN+rVV10 force constants by finite differences in the DFT code, 2 runs (2 to 13 atoms): 51 to 432 s each on 8 vCPUs (AMD EPYC)."]}